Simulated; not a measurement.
{"formula": "CaRhIn", "space_group": "Pnma", "property": "optical response and colour of a metal", "method": {"name": "r²SCAN", "program": "dft", "known_error": "In our tests on 21 metals, its reflectance near 633 nm missed the measured one by 4 percentage points in the median, but by 19 to 28 in copper, TiN and AuAl₂, and in an earlier test by 38 in VN."}, "notes": ["The spectrum is that of independent particles, without local fields or spin–orbit coupling. The free electrons' damping isn't calculated, but taken as 0.1 eV. The transitions between bands are smeared by 0.1 eV, and their lifetimes, which would smooth peaks and dips, are left out.", "A reflectance is a flat surface's at normal incidence, and the colour is that of its mirror reflection in daylight. They and ε are means over polarisations. The film is free-standing and has that mean ε, and the sunlight is AM1.5G. The sphere is far smaller than the wavelength, and a value for a range is a mean over photon energy.", "The lowest plasmon is taken as the first energy at which ε₁ rises through zero with an ε₂ under 2, or under 5 if that zero is sharp. The strongest peak of energy loss can lie far higher. Over 8 eV ε₁ often grazes zero, so the plasmon can be many eV wide, and another zero could have counted. Its energy hasn't been tested against measurement."], "values": {"unscreened_plasma_energy_of_free_electrons_eV": 4.35, "least_unscreened_plasma_energy_over_polarisations_eV": 4.03, "polarisation_of_plasmon_and_onset": "along b", "lowest_plasmon_eV": 10.89, "interband_onset_eV": null, "reflectance_percent": {"450 nm": 55, "550 nm": 59, "633 nm": 62, "650 nm": 63}, "permittivity_at_633_nm": {"ε1": -8.5, "ε2": 17}, "interband_ε2": {"0.5 eV": 59, "0.75 eV": 43, "1 eV": 30, "1.25 eV": 24, "1.5 eV": 22, "2 eV": 16, "3 eV": 9.5, "5 eV": 3.9}, "plasmonic_quality_−ε1/ε2_at_633_nm": 0.5, "colour_CIELAB": {"L*": 81, "a*": 0, "b*": 4, "C*": 4}, "sunlight_absorbed_by_an_opaque_piece_percent": 37, "daylight_through_a_10_nm_film_percent": 29, "width_of_hyperbolic_range_eV": 0.0, "absorption_of_a_small_sphere_in_water_um2_per_um3": {"400 to 700 nm": 21, "700 to 1350 nm": 5.6}, "mean_interband_ε2_from_800_to_2500_nm": 34}, "structure": {"cell": {"a": 7.303, "b": 4.339, "c": 8.254}, "sites": [["Ca", "4c", 0.0246, 0.25, 0.1766], ["Rh", "4c", 0.2786, 0.25, 0.8772], ["In", "4c", 0.1507, 0.25, 0.5669]], "relaxed_in": "r²SCAN", "starting_structure": "a calculated one from the Materials Project"}, "ground_state": {"method": "r²SCAN", "program": "dft", "energy_above_hull_meV_per_atom": 0, "magnetic_order": "none"}, "notes_on_the_results": {"notes": ["The free electrons' plasma energy is 4.35 eV (4.0 along a, 4.8 along b and 4.2 along c). The plasmon is given for light polarised along b, where the crystal conducts best. That polarisation's ε₁ first rises through zero at 5.73 eV, but with an ε₂ of 3.0 that is too damped to count as a plasmon. With such a loss a zero counts only if its width is under a fifth of its energy, and this one's width is 2.66 eV. The lowest zero that is sharp, or has little loss, is the plasmon at 10.89 eV.", "For light polarised along b, the ε₂ of the transitions between bands is already over 1 at 0.3 eV, the lowest energy that is looked at, so no onset is given. A clear window, in which it stays under 1 just above the plasmon, is looked for only where the plasmon lies under 5 eV.", "At 633 nm, depending on the polarisation, it reflects 59% along a, 69% along b and 59% along c, a contrast of 10 points.", "The absorption of a small sphere of it in water has no strong, clear peak between 0.5 and 5 eV, but rises to 100 μm² per μm³ by 5 eV. The sphere's plasmon needs ε₁ near −3.5 and a small ε₂.", "From 5.37 eV to 6.66 eV, ε₁ is negative for one polarisation and positive for another, and that is the widest of several such stretches. But to count as hyperbolic it has to be larger in size than ε₂ in both, and no such range is 0.05 eV wide. Within that stretch it comes nearest at 6.02 eV, where ε is −0.03 + 4.4i along a, 0.73 + 3.0i along b and −0.79 + 3.3i along c."]}, "run_times": {"this_property": ["r²SCAN single point with independent-particle optics (12 atoms, 224 k-points, 115 empty bands): 61 min on 4 vCPUs (AMD EPYC)."]}}